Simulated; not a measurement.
{"formula": "Na2Fe2OSe2", "space_group": "I4/mmm", "property": "Bader charges", "method": {"name": "r²SCAN, with Bader's analysis of the density", "program": "our DFT code", "known_error": "In our tests on over 100 crystals, our DFT code's and VASP's mean charges of an element differed by 0.01 e in the median, and by about 0.3 e at most, in perchlorates, where our DFT code's match a calculation with all the electrons."}, "notes": ["A Bader charge is not an oxidation state: in a salt it's usually smaller, and in an alloy it also counts how the atoms share the space.", "Our own script averages the atoms' charges, and gives any maximum of the density on a bond between two like atoms of a non-metal or metalloid to those atoms.", "The remaining notes are on the crystal's structure and ground state.", "r²SCAN can choose the wrong magnetic order, or give one to a crystal that really has none.", "r²SCAN puts the magnetic metals Cr, Fe and Co too low in energy beside many of their compounds, so this crystal's energy above the hull may be too high."], "caution": "The crystal's structure or ground state is in some doubt; see the notes after the results.", "structure": {"cell": {"a": 4.082, "c": 14.649}, "sites": [["Na", "4e", 0, 0, 0.1717], ["Fe", "4c", 0, 0.5, 0], ["O", "2a", 0, 0, 0], ["Se", "4e", 0, 0, 0.376]], "relaxed_in": "r²SCAN", "starting_structure": "a calculated one from the Open Quantum Materials Database"}, "values": {"mean_charges_e": {"Na": 0.85, "Fe": 1.12, "O": -1.37, "Se": -1.29}, "mean_basin_volumes_Å3": {"Na": 9.2, "Fe": 10.9, "O": 12.2, "Se": 34.8}}, "ground_state": {"method": "r²SCAN", "program": "our DFT code", "energy_above_hull_meV_per_atom": 59, "magnetic_order": "antiferromagnetic"}, "notes_on_the_results": {"notes": ["The remaining notes are on the crystal's structure and ground state.", "Without a U, the gap in r²SCAN of a compound with moments on an open d shell can be several times too narrow."]}, "run_times": {"this_property": ["Our DFT code, r²SCAN single point with Bader charges (28 atoms, 128 k-points, spin-polarised): 65 s on 16 vCPUs (AMD EPYC)."]}}